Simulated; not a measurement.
{"formula": "BiVO4", "space_group": "I4_1/amd", "property": "vacancy", "of": {"defect": "O vacancy", "charge": 0}, "method": {"name": "r²SCAN supercell, relaxed in a fixed cell", "program": "dft", "known_error": "In 25 pure metals the vacancy's energy was 0.3 eV from the measured one on average and up to 1.1 eV off, and O's in twelve oxides 0.8 eV and up to 1.9; no alloy or metallic compound was checked, and of magnetic compounds only two oxides, whose O vacancies were 0.3 and 0.9 eV too high."}, "notes": ["It is in a supercell of 72 atoms that repeats every 10.3 Å.", "In the compound the chemical potential of O is at most its element's, and wherever it is lower, the vacancy costs less by as much.", "Only the neutral defect was calculated, though in a crystal with a gap a charged one may cost less.", "The values leave out spin–orbit coupling.", "The remaining notes are on the crystal's structure and ground state.", "With spin–orbit coupling a gap in r²SCAN is usually too narrow, so it needn't be nearer the real one than the gap without."], "structure": {"origin_choice": 2, "cell": {"a": 7.303, "c": 6.441}, "sites": [["Bi", "4a", 0, 0.75, 0.125], ["V", "4b", 0, 0.25, 0.375], ["O", "16h", 0, 0.0689, 0.2059]], "relaxed_in": "r²SCAN", "starting_structure": "a measured one from the Crystallography Open Database"}, "values": {"formation_energy_with_its_atom_put_in_its_element_eV": 4.9, "the_same_with_no_atom_moved_eV": 5.07, "element_as": "O₂ molecules", "change_of_net_moment_muB": 0.0}, "ground_state": {"method": "r²SCAN", "program": "dft", "energy_above_hull_meV_per_atom": 0, "magnetic_order": "none"}, "notes_on_the_results": {"notes": ["Relaxing moves the nearest atom, V, by 0.11 Å outwards.", "The crystal's gap in r²SCAN is 2.86 eV, and the vacancy leaves 2.0 electrons in it, about 1.7 eV above the valence band.", "A learned potential (PET-OMat) gave DFT its first guess, and found no other low minimum by pushing the atoms around this vacancy.", "The remaining notes are on the crystal's structure and ground state.", "Without spin–orbit coupling, a wide gap in r²SCAN of an oxide of Bi is typically within about 10% of the measured edge of absorption."]}, "run_times": {"this_property": ["The learned potential PET-OMat, relaxations of a supercell with a vacancy (71 atoms, 1 defect position): 3.8 min on 16 vCPUs (AMD EPYC).", "r²SCAN relaxation in a fixed cell, 2 runs (9 k-points): 46 s (72 atoms, 6 steps) and 78 s (71 atoms, 10 steps) on 16 vCPUs (AMD EPYC).", "r²SCAN single point, 4 runs (71 atoms): from 39 s (16 k-points) to 73 s (9 k-points, spin-polarised) on 16 vCPUs (AMD EPYC), summing to 3.7 min.", "r²SCAN single point, 2 runs (12 atoms): 12 s (96 k-points) and 15 s (54 k-points) on 4 vCPUs (AMD EPYC).", "Together these used 2.6 vCPU-hours.", "Its runs, timed or not, include those on the perfect crystal, but not any shared ones behind its element's energy."]}}